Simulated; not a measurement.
{"formula": "ScVO4", "space_group": "I4_1/amd", "property": "phonon-limited carrier mobility", "of": {"carriers": "holes"}, "method": {"name": "Iterated Boltzmann equation with all phonons and electron–phonon matrix elements in PBEsol at the structure given, dipoles and quadrupoles included, on bands that our own script fitted to HSE06's, without spin–orbit coupling", "program": "ABINIT 10.8.3, and our DFT code for HSE06's bands"}, "notes": ["The conductivity mass is the harmonic mean over three axes.", "Values without an axis are means over directions.", "The acoustic phonons' share is that of the resistivity's mean over directions, on the coarser mesh of wavevectors.", "The remaining notes are on the crystal's structure and ground state.", "In our tests on thirteen oxides of pentavalent V, the gap in r²SCAN was from 13% narrower than the measured one to 30% wider, and more often wider."], "caution": "Some of these results are doubtful; see the notes after them.", "structure": {"origin_choice": 2, "cell": {"a": 6.78, "c": 6.118}, "sites": [["Sc", "4a", 0, 0.75, 0.125], ["V", "4b", 0, 0.25, 0.375], ["O", "16h", 0, 0.0571, 0.197]], "relaxed_in": "r²SCAN", "starting_structure": "a measured one from the Crystallography Open Database"}, "values": {"drift_mobility_300K_cm2_per_V_s": 4.3, "drift_mobility_by_axis_300K_cm2_per_V_s": {"a": 5.3, "c": 2.3}, "weighted_mobility_300K_cm2_per_V_s": 36, "diffusion_coefficient_300K_cm2_per_s": 0.11, "momentum_relaxation_time_300K_fs": 8.3, "acoustic_branches_share_of_resistance_to_nearest_5_percent": 0, "conductivity_mass_300K_in_electron_masses": 3.4, "conductivity_mass_by_axis_300K_in_electron_masses": {"a": 2.8, "c": 6.2}, "density_of_states_mass_of_all_valleys_300K_in_electron_masses": 4.1, "effective_density_of_states_300K_1e19_per_cm3": 21, "modelled_seebeck_coefficient_at_1e18_per_cm3_300K_microvolt_per_K": 620, "modelled_highest_power_factor_300K_microwatt_per_cm_K2": 3.5, "electronic_permittivity": 4.3, "static_permittivity": 18.5, "highest_phonon_energy_meV": 122}, "ground_state": {"method": "r²SCAN", "program": "our DFT code", "energy_above_hull_meV_per_atom": 0, "magnetic_order": "none"}, "notes_on_the_results": {"notes": ["The holes lie in one valley at Γ.", "The permittivities are PBEsol's, with its gap widened by 1.52 eV, as much as HSE06 widens it between PBEsol's edges. 1/ε∞ − 1/ε₀, together with the polar phonons' energy, sets how strongly those of long wavelength scatter. At shorter wavelengths the scattering keeps more of PBEsol's own screening.", "The Seebeck coefficient and the power factor are from a model with these carriers alone, in which the conductivity is a power of the energy, fitted to the Boltzmann equation's solution. The power factor is the highest within the doping that the model covers, at about 2 × 10²⁰ per cm³. The model leaves out scattering by dopants, screening by their carriers, and phonon drag. In our tests on 19 samples of seven crystals, within the doping that it covers, it gave 0.3 to 1.4 times the measured Seebeck coefficients, and typically 0.8 times. It gave 1.2 to 6 times four measured power factors. Whether a crystal with so wide a gap can be doped that far isn't calculated.", "With PBEsol's own bands (conductivity mass 3.6 mₑ) and electronic permittivity (5.0), the mobility would be about the same. With a third as many wavevectors for the carriers, the mobility is 3% higher. That is for the mean. The coarser mesh gives 5.6 in the basal plane and 2.1 along c.", "The holes are so heavy that they may be trapped as polarons and hop. Their mobility would then be far lower than this.", "So large a static permittivity rests on soft harmonic phonons, in a functional that didn't relax the structure, and may be far off. Seven such crystals got 0.5 to 4.7 times their measured values, and typically 1.2 times."], "on_the_method": {"known_error": "It leaves out defects, dopants, polarons and two-phonon scattering, and our tests, in which ten mobilities came out 0.7 to 3.2 times those measured, had no carriers as slow as these."}}, "run_times": {"this_property": ["ABINIT, PBEsol search for band valleys with its ground state (12 atoms): 13 min on 32 vCPUs (AMD EPYC).", "ABINIT, PBEsol DFPT electron–phonon coupling with its ground state and iterative Boltzmann mobilities (12 atoms, 3×3×3 q-mesh, k-meshes up to 14×14×14 near the band edge): 2.1 h on 60 vCPUs (AMD EPYC)."]}}